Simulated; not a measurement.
{"formula": "SrAgScF6", "space_group": "P-31c", "property": "elastic stiffness", "method": {"name": "r²SCAN, from the stresses under strains of about 1% with the atoms relaxed, at 0 K", "program": "dft", "known_error": "In our tests of r²SCAN on semiconductors and insulators without moments, the bulk modulus was typically 6% from the measured one (167 crystals), and the shear modulus 4%, mostly too high (57)."}, "notes": ["The constants are the independent ones, in Voigt's notation, with x along a and y in the plane of a and b.", "The first three moduli are a polycrystal's, as Hill's means of Reuss's and Voigt's bounds, and they give the sound speeds and the Debye temperature. The hydrostatic bulk modulus is a single crystal's, in the limit of zero pressure. The minimum conductivity is Cahill's estimate of what vibrations alone would carry in the same solid fully disordered, at high temperature, and isn't the crystal's.", "An elastically stable crystal can still have unstable vibrations.", "The remaining notes are on the crystal's structure and ground state.", "r²SCAN puts Cu's and Ag's filled d levels too high, so such a compound's gap is typically 1 to 2 eV too narrow, and can close."], "caution": "Some of these results are doubtful; see the notes after them.", "structure": {"cell": {"a": 5.817, "c": 10.055}, "sites": [["Ag", "2c", "1/3", "2/3", 0.25], ["Sr", "2b", 0, 0, 0], ["Sc", "2d", "2/3", "1/3", 0.25], ["F", "12i", 0.0562, 0.3716, 0.6358]], "relaxed_in": "r²SCAN", "starting_structure": "a calculated one from the Alexandria database"}, "values": {"bulk_modulus_GPa": 56.7, "shear_modulus_GPa": 17.1, "young_modulus_GPa": 46.7, "poisson_ratio": 0.36, "elastically_stable": true, "elastic_constants_GPa": {"C11": 88.8, "C12": 62.7, "C13": 48.9, "C33": 52.6, "C44": 31.1, "C15": 4.5}, "density_g_per_cm3": 4.0, "hydrostatic_bulk_modulus_GPa": 52.2, "bulk_modulus_bounds_GPa": [52.2, 61.2], "shear_modulus_bounds_GPa": [14.6, 19.7], "universal_anisotropy_index": 1.9, "bulk_over_shear_modulus": 3.31, "young_moduli_along_x_y_z_GPa": [35.2, 35.2, 21.0], "linear_compressibilities_along_x_y_z_per_TPa": [1.16, 1.16, 16.9], "longitudinal_sound_speed_km_per_s": 4.46, "transverse_sound_speed_km_per_s": 2.07, "mean_sound_speed_km_per_s": 2.33, "debye_temperature_K": 273, "minimum_lattice_thermal_conductivity_W_per_m_K": 0.74}, "ground_state": {"method": "r²SCAN", "program": "dft", "energy_above_hull_meV_per_atom": 60, "magnetic_order": "none"}, "notes_on_the_results": {"notes": ["The crystal is so anisotropic that its polycrystal's shear modulus, and what follows from that, is only a rough guide."]}, "run_times": {"this_property": ["r²SCAN relaxation in a fixed cell for the elastic constants, 5 runs (18 atoms, 75 k-points): from 7 s (1 step) to 17 s (5 steps) on 16 vCPUs (AMD EPYC), summing to 69 s."]}}